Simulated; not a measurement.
{"formula": "Zn3In2S6", "space_group": "P3m1", "property": "an insulator's gap by self-consistent GW, the same whatever the starting functional", "method": {"name": "QSGW, starting from the crystal as relaxed in r²SCAN+rVV10", "program": "VASP 6.6.1; our DFT code", "as_run": ["QSGW, by VASP on top of our DFT code's G₀W₀, on the structure that r²SCAN+rVV10 relaxed in our DFT code, without spin–orbit coupling or phonons. Starting from HSE06, the levels and orbitals are iterated in both G and the screening."], "by_quantity": ["band gap, least direct gap: QSGW"], "in_general": "Quasiparticle self-consistent GW iterates the levels and orbitals until they reproduce themselves, so it doesn't depend on the starting functional. Its screening lacks the attraction between electrons and holes and is too weak, so its gaps were 0.55 eV wider than measured ones on average over 154 crystals (Großmann and colleagues, 2025). Spin–orbit coupling and phonons, which both narrow gaps, are left out. Our DFT code calculates the first step and VASP the further cycles. Our own scripts extrapolate the first step in plane waves and k-points, add the cycles' change, corrected for their coarse mesh, and interpolate onto denser bands."}, "notes": ["QSGW, by VASP on top of our DFT code's G₀W₀, on the structure that r²SCAN+rVV10 relaxed in our DFT code, without spin–orbit coupling or phonons. Starting from HSE06, the levels and orbitals are iterated in both G and the screening."], "values": {"band_gap_by_QSGW_in_eV": 1.33, "least_direct_gap_by_QSGW_in_eV": 1.33}, "structure": {"cell": {"a": 3.859, "c": 18.157}, "sites": [["Zn", "1a", 0, 0, 0], ["Zn", "1a", 0, 0, 0.4221], ["Zn", "1b", "1/3", "2/3", 0.5892], ["In", "1b", "1/3", "2/3", 0.1845], ["In", "1c", "2/3", "1/3", 0.7957], ["S", "1a", 0, 0, 0.2401], ["S", "1a", 0, 0, 0.556], ["S", "1a", 0, 0, 0.8764], ["S", "1b", "1/3", "2/3", 0.0461], ["S", "1b", "1/3", "2/3", 0.3847], ["S", "1b", "1/3", "2/3", 0.7232]], "relaxed_in": "r²SCAN+rVV10", "starting_structure": "a calculated one from the Materials Project"}, "notes_on_the_results": {"notes": ["Band gap by QSGW: 1.33 eV, direct, at Γ.", "Between the two edge states HSE06 gives a gap of 0.77 eV, one step of GW from it gives 1.18 and QSGW gives 1.33.", "Spin–orbit coupling changes r²SCAN's gap by under 0.02 eV, which isn't included."], "on_the_method": {"caveats": ["The numerical error is about ±0.19 eV, its largest part from the wide broadening with which the cycles were run."], "uncertainty_of_the_calculation": {"band gap": "0.19 eV"}}}, "run_times": {"this_calculation": ["Our DFT code, G₀W₀@HSE06 quasiparticle energies with their ground state, 2 runs (11 atoms, 581 bands, 100 eV screening cutoff): 21 s (4 k-points) and 96 s (25 k-points) on 4 vCPUs (Intel Xeon).", "Our DFT code, G₀W₀@HSE06 quasiparticle energies with their ground state, 4 runs (11 atoms): from 10 s (4 k-points, 641 bands, 105 eV screening cutoff) to 1.7 min (4 k-points, 2,298 bands, 260 eV screening cutoff) on 16 vCPUs, summing to 3.6 min.", "Our DFT code, r²SCAN+rVV10 single point with band energies (11 atoms, 144 k-points, bands at 14 k-points): 15 s on 4 vCPUs (Intel Xeon).", "Our DFT code, r²SCAN single point, 2 runs (11 atoms): 10 s (36 k-points) and 13 s (200 k-points) on 4 vCPUs (Intel Xeon).", "Our DFT code, r²SCAN single point with band energies (11 atoms, 144 k-points, bands at 79 k-points): 7 s on 16 vCPUs (AMD EPYC).", "Our DFT code, r²SCAN single point with band energies (11 atoms, 144 k-points, bands at 12 k-points): 13 s on 4 vCPUs (Intel Xeon).", "Our DFT code, r²SCAN+SOC single point with band energies (11 atoms, 98 k-points, with a search for the band edges over many further k-points): 8 s on 16 vCPUs (AMD EPYC)."]}}